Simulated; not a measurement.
{"formula": "W2RhPt", "space_group": "Pmm2", "property": "relaxed structure and formation energy", "method": {"name": "r²SCAN", "program": "our DFT code", "known_error": "On alloys and other crystals with few anions or none in our tests, it missed measured formation enthalpies by 0.05 eV per atom and volumes by 1.5% on average. Its competing phases and elements may have used any of our builds. Put on one zero, their energies agreed within 0.13 meV per atom in nine of ten, but about one magnetic run in fifty ended in another state."}, "notes": ["A learned potential took the relaxation's first steps, and DFT finished it. No distortion of lower symmetry was looked for, except any that an order of spins or orbitals brings, so the crystal may be unstable against one.", "The values with spin–orbit coupling rest on a further run, with no atom moved. All the others leave it out. In our tests on six compounds, our DFT code and VASP differed by 0.01 eV per atom on average in the coupling's effect on the formation energy.", "The hull is built from a list of measured and predicted phases of these elements, in the same method. Most of those were relaxed by a learned potential and then loosely by DFT, which in a few left the potential's cell as it was.", "In our tests the cohesive energies of 22 transition metals missed by 0.4 eV per atom on average, and a compound carries its elements' errors in proportion.", "The states at the Fermi level are averaged over about 0.1 eV.", "A label such as W1 counts that element's sites, in the structure's order.", "The formation energy is relative to bcc W, fcc Rh and fcc Pt.", "Our list of phases has no other structure of this formula, so none was compared."], "structure": {"cell": {"a": 2.739, "b": 4.454, "c": 4.891}, "sites": [["W", "1a", 0, 0, 0], ["W", "1b", 0, 0.5, 0.3351], ["Rh", "1c", 0.5, 0, 0.4963], ["Pt", "1d", 0.5, 0.5, 0.8334]], "relaxed_in": "r²SCAN", "before_relaxation": {"source": "a calculated one from the Alexandria database", "space_group": "Pmm2", "cell": {"a": 2.763, "b": 4.488, "c": 4.922}, "sites": [["W", "1a", 0, 0, 0], ["W", "1b", 0, 0.5, 0.3345], ["Rh", "1c", 0.5, 0, 0.4962], ["Pt", "1d", 0.5, 0.5, 0.8331]]}}, "values": {"formation_energy_eV_per_atom": -0.216, "energy_above_hull_meV_per_atom": 14, "cohesive_energy_eV_per_atom": 6.98, "band_gap_eV": 0.0, "states_at_fermi_level_per_eV_per_atom": 0.47, "unenhanced_sommerfeld_coefficient_mJ_per_K2_per_mol_of_atoms": 1.1, "density_g_per_cm3": 18.53, "volume_Å3_per_atom": 14.91, "magnetic_order": "none", "formation_energy_with_spin_orbit_eV_per_atom": -0.203, "band_gap_with_spin_orbit_eV": 0.0, "states_at_fermi_level_with_spin_orbit_per_eV_per_atom": 0.47, "dimensions_of_bonding": 3, "is_polar": true, "nearest_neighbours_Å": {"W–Rh": 2.73, "W–Pt": 2.74}, "neighbours": {"W1": "4 Pt at 2.74 Å, 4 W (2 at 2.74 and 2 at 2.77 Å) and 4 Rh (2 at 2.79 and 2 at 2.82 Å) [anticuboctahedron]", "W2": "4 Rh at 2.73 Å, 4 W (2 at 2.74 and 2 at 2.77 Å) and 4 Pt (2 at 2.80 and 2 at 2.81 Å) [anticuboctahedron]", "Rh": "8 W (4 at 2.73, 2 at 2.79 and 2 at 2.82 Å), 2 Rh at 2.74 Å and 2 Pt at 2.77 Å [anticuboctahedron]", "Pt": "8 W (4 at 2.74, 2 at 2.80 and 2 at 2.81 Å), 2 Pt at 2.74 Å and 2 Rh at 2.77 Å [anticuboctahedron]"}, "lowest_mixture_of_other_formulas": [{"formula": "WPt2", "space_group": "Immm", "share_of_atoms": 0.375, "formation_energy_eV_per_atom": -0.348, "structure_is_from": "the Materials Project"}, {"formula": "WRh2", "space_group": "Pnma", "share_of_atoms": 0.375, "formation_energy_eV_per_atom": -0.264, "structure_is_from": "Alexandria"}, {"formula": "W", "share_of_atoms": 0.25}], "energy_above_that_mixture_meV_per_atom": 14}, "notes_on_the_results": {"notes": ["The relaxed crystal is itself among the listed phases, one from Alexandria.", "No lower state came from starting with parallel spins."]}, "run_times": {"relaxation_and_ground_state": ["The learned potential PET-MAD, first guess at the structure, which DFT may not use (4 atoms): 12 s on 4 vCPUs (AMD EPYC).", "Our DFT code, r²SCAN single point, 4 runs (4 atoms): from 8 s (540 k-points, light settings) to 13 s (540 k-points, spin-polarised, light settings) on 4 vCPUs (AMD EPYC), summing to 43 s.", "Our DFT code, r²SCAN relaxation (4 atoms, 600 k-points, 5 steps): 16 s on 4 vCPUs (AMD EPYC).", "Our DFT code, r²SCAN relaxation (4 atoms, 3,520 k-points, 5 steps): 19 s on 16 vCPUs (AMD EPYC).", "Our DFT code, r²SCAN single point with band energies (4 atoms, 672 k-points, bands at 570 k-points): 20 s on 4 vCPUs (AMD EPYC).", "Our DFT code, r²SCAN single point with density of states (4 atoms, 2,592 k-points): 29 s on 4 vCPUs (AMD EPYC).", "Our DFT code, r²SCAN+SOC single point with density of states (4 atoms, 2,592 k-points): 25 s on 16 vCPUs (AMD EPYC).", "Together these used 20 vCPU-minutes."]}}